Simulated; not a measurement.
{"material": "amorphous Lu₀.₆Ta₀.₄O₁.₁₆N₀.₅ on GaN", "family": "amorphous insulators on GaN and silicon carbide", "design": {"channel": "GaN", "host": "Lu", "guest": "Ta", "share": 0.4, "nitrogen": 0.3}, "what": "one cell of amorphous Lu₀.₆Ta₀.₄O₁.₁₆N₀.₅", "formula": "Lu24Ta16N20O46", "method": "Quenched from the melt with the learned potential PET-MAD, which also gave the vibrations, and relaxed with its cell in r²SCAN (our DFT code). The gap with vibrations is from one snapshot, so its difference from the gap at rest is noisy. A gap is at Γ. It passes over one filled level for every 20 anions, and up to as many empty ones that are spread over fewer than ten atoms. The optical permittivity is from r²SCAN in VASP.", "check_against_measurements": {"summary": "Barriers for holes were compared with 18 photoemission values from three groups, mostly of simple oxides on GaN. A change of insulator within one group's values was 0.63 eV off, against 1.03 eV for predicting no change, but among the metal oxides alone it was hardly better than predicting no change. Barriers for electrons failed the same check (1.6 eV off, no better than no change), and oxynitrides, the interface's own dipole and the other properties are unchecked.", "properties": {"barrier for holes": {"bar": "missed, with an error in a change of 0.63 eV, where 0.5 was allowed and predicting no change gives 1.03", "least_change_taken_as_resolved": "0.65 eV"}}, "failed": {"barrier for electrons": "an error in a change of 1.63 eV, against a bar of 0.50 and 1.60 for predicting no change"}}, "known_limit": "Against 12 measured cases on GaN and SiC, ten of this method's conduction edges were within about 0.8 eV, as often high as low. MgO's was about 3 eV too low, and that of an oxide of Al and Ti 1.5 eV too high. So a change in the barrier for electrons between insulators was no better than predicting none.", "caveats": ["By our own rule, a cell is partly crystallised if its cations' strongest Bragg peak is over half a perfect crystal's. Glassy ones have 0.15 to 0.4 of it, and some lie between.", "The hybrid's gaps of these glasses can miss those of real films by about 2 eV either way. Silica's is 9.9 eV against a measured 8.9 (Afanas'ev and Stesmans, 2000), and MgO's barriers on GaN are 2.3 eV for holes and 0.1 for electrons, against a measured 1.2 and 2.8 (Supardan and colleagues, 2019)."], "quench_ps": 14.1, "partly_crystallised": false, "density_g_cm3": 9.119, "optical_permittivity_zz": 4.503, "gap_ev": {"r2scan": 2.989, "hse06": 3.858, "dielectric_dependent_pbe0": 4.384, "dielectric_dependent_pbe0_with_vibrations": 3.978}, "cations": {"Lu": {"anions_around": 6.667, "median_bond_angstrom": 2.272}, "Ta": {"anions_around": 5.312, "median_bond_angstrom": 1.981}}, "largest_force_left_ev_angstrom": 0.026, "structure_from_learned_potential": {"lattice_angstrom": [[11.404, 0.0, 0.0], [0.0, 11.404, 0.0], [0.0, 0.0, 11.404]], "sites_fractional": [["O", 0.6112, 0.8325, 0.7088], ["O", 0.3885, 0.8228, 0.5691], ["O", 0.7487, 0.97, 0.3056], ["O", 0.5317, 0.5558, 0.9737], ["N", 0.6019, 0.5608, 0.2307], ["N", 0.5008, 0.3526, 0.7889], ["Ta", 0.3241, 0.0248, 0.1298], ["Ta", 0.93, 0.6065, 0.1597], ["Lu", 0.591, 0.6983, 0.8578], ["O", 0.7542, 0.1518, 0.4875], ["Lu", 0.892, 0.0321, 0.1928], ["O", 0.0573, 0.457, 0.9023], ["N", 0.0338, 0.6711, 0.0177], ["Ta", 0.6878, 0.2919, 0.7967], ["Ta", 0.5039, 0.9214, 0.6267], ["O", 0.2346, 0.7218, 0.7801], ["Lu", 0.7342, 0.0216, 0.8214], ["Ta", 0.005, 0.4873, 0.5511], ["N", 0.8426, 0.4659, 0.2019], ["O", 0.1094, 0.6138, 0.6209], ["Lu", 0.2701, 0.3889, 0.543], ["Lu", 0.3008, 0.8712, 0.8683], ["Lu", 0.769, 0.5199, 0.3709], ["O", 0.5971, 0.4178, 0.423], ["N", 0.0103, 0.8416, 0.5912], ["N", 0.8192, 0.2112, 0.225], ["Lu", 0.6553, 0.7826, 0.3147], ["O", 0.2253, 0.9377, 0.242], ["O", 0.3191, 0.1813, 0.169], ["N", 0.9152, 0.9896, 0.863], ["Lu", 0.6852, 0.4741, 0.0766], ["O", 0.3001, 0.4789, 0.973], ["O", 0.6102, 0.7864, 0.1308], ["O", 0.4504, 0.7955, 0.9632], ["Ta", 0.667, 0.1771, 0.1847], ["N", 0.5732, 0.9359, 0.4698], ["Lu", 0.4525, 0.6629, 0.1103], ["N", 0.0833, 0.4726, 0.1593], ["O", 0.0097, 0.1323, 0.077], ["Lu", 0.5849, 0.5166, 0.6234], ["N", 0.0118, 0.1021, 0.5702], ["O", 0.805, 0.6259, 0.0185], ["O", 0.143, 0.4745, 0.435], ["Ta", 0.5622, 0.9269, 0.0546], ["Lu", 0.8833, 0.5299, 0.8474], ["Lu", 0.3091, 0.6558, 0.6131], ["Lu", 0.4301, 0.1577, 0.8165], ["N", 0.8145, 0.1929, 0.7594], ["O", 0.2589, 0.6666, 0.1204], ["N", 0.8006, 0.9598, 0.6436], ["Ta", 0.0725, 0.7506, 0.7208], ["O", 0.688, 0.8604, 0.9236], ["Lu", 0.115, 0.3339, 0.7734], ["Ta", 0.7326, 0.985, 0.4734], ["O", 0.1993, 0.9544, 0.0106], ["O", 0.4577, 0.7209, 0.314], ["O", 0.7125, 0.6038, 0.7373], ["O", 0.2859, 0.2173, 0.6835], ["N", 0.045, 0.69, 0.2619], ["O", 0.1098, 0.911, 0.7896], ["O", 0.8898, 0.6129, 0.5076], ["O", 0.0963, 0.3289, 0.5877], ["Lu", 0.428, 0.2988, 0.2567], ["Lu", 0.3461, 0.8592, 0.3771], ["O", 0.5648, 0.1773, 0.3176], ["O", 0.5847, 0.3105, 0.1244], ["O", 0.4081, 0.5235, 0.5202], ["O", 0.0772, 0.1872, 0.3373], ["Ta", 0.9644, 0.9821, 0.6843], ["O", 0.9685, 0.9024, 0.0801], ["Lu", 0.8804, 0.2576, 0.5926], ["Ta", 0.3474, 0.1355, 0.5576], ["N", 0.9363, 0.4302, 0.6907], ["Ta", 0.4057, 0.4812, 0.8365], ["O", 0.688, 0.3486, 0.6317], ["O", 0.6065, 0.1539, 0.861], ["O", 0.2413, 0.7187, 0.4272], ["O", 0.3857, 0.9778, 0.7458], ["Ta", 0.0878, 0.059, 0.4288], ["O", 0.6288, 0.637, 0.4705], ["N", 0.3784, 0.2547, 0.4511], ["Lu", 0.9694, 0.3316, 0.2569], ["N", 0.9247, 0.7159, 0.7891], ["Ta", 0.1448, 0.5404, 0.0227], ["O", 0.116, 0.1626, 0.8577], ["O", 0.75, 0.4, 0.9066], ["O", 0.9061, 0.3896, 0.437], ["O", 0.2701, 0.4519, 0.729], ["O", 0.9921, 0.9529, 0.3457], ["Lu", 0.9594, 0.7674, 0.4069], ["Lu", 0.5909, 0.2437, 0.4933], ["Ta", 0.5038, 0.5588, 0.3618], ["Lu", 0.2011, 0.5849, 0.3007], ["O", 0.2512, 0.0188, 0.4733], ["Lu", 0.8722, 0.8012, 0.9565], ["N", 0.6829, 0.0419, 0.0799], ["O", 0.418, 0.0303, 0.9779], ["O", 0.3723, 0.4803, 0.2804], ["N", 0.503, 0.1092, 0.6186], ["O", 0.7867, 0.8205, 0.4626], ["Ta", 0.0521, 0.0443, 0.9492], ["Lu", 0.1224, 0.8068, 0.136], ["O", 0.8183, 0.6907, 0.2756], ["Lu", 0.7938, 0.7448, 0.6368], ["N", 0.4604, 0.6102, 0.7439], ["N", 0.4573, 0.9527, 0.1949]]}, "structure_after_r2scan": {"lattice_angstrom": [[11.236, -0.24, -0.299], [-0.24, 11.521, 0.136], [-0.299, 0.136, 11.422]], "sites_fractional": [["O", 0.606, 0.8165, 0.7046], ["O", 0.3738, 0.8253, 0.5779], ["O", 0.739, 0.9954, 0.3065], ["O", 0.5372, 0.5482, 0.9728], ["N", 0.568, 0.5216, 0.2309], ["N", 0.4978, 0.352, 0.7995], ["Ta", 0.3506, 0.0224, 0.1301], ["Ta", 0.9192, 0.6117, 0.1595], ["Lu", 0.6019, 0.6943, 0.8637], ["O", 0.7494, 0.1548, 0.4992], ["Lu", 0.8951, 0.0396, 0.1798], ["O", 0.0584, 0.4632, 0.9058], ["N", 0.0302, 0.6764, 0.0162], ["Ta", 0.6921, 0.2924, 0.8059], ["Ta", 0.5017, 0.9182, 0.631], ["O", 0.2351, 0.7182, 0.7792], ["Lu", 0.7489, 0.0313, 0.831], ["Ta", 0.9946, 0.4922, 0.5531], ["N", 0.8333, 0.4729, 0.2107], ["O", 0.1083, 0.6228, 0.6043], ["Lu", 0.2606, 0.3762, 0.541], ["Lu", 0.3026, 0.8699, 0.8697], ["Lu", 0.7532, 0.5237, 0.3731], ["O", 0.5883, 0.426, 0.4392], ["N", 0.0189, 0.8546, 0.5755], ["N", 0.8193, 0.2142, 0.2154], ["Lu", 0.6508, 0.7972, 0.3079], ["O", 0.2581, 0.9244, 0.2374], ["O", 0.3421, 0.1757, 0.1653], ["N", 0.9354, 0.9909, 0.8569], ["Lu", 0.6766, 0.458, 0.0799], ["O", 0.305, 0.5062, 0.9811], ["O", 0.6145, 0.7765, 0.1232], ["O", 0.4544, 0.7874, 0.9578], ["Ta", 0.6666, 0.1584, 0.1873], ["N", 0.5605, 0.929, 0.4673], ["Lu", 0.4455, 0.6477, 0.1009], ["N", 0.0678, 0.4811, 0.16], ["O", 0.0174, 0.1381, 0.0709], ["Lu", 0.5805, 0.5083, 0.6297], ["N", 0.0007, 0.1021, 0.5723], ["O", 0.7993, 0.632, 0.0142], ["O", 0.1193, 0.4608, 0.4302], ["Ta", 0.577, 0.9201, 0.0474], ["Lu", 0.8838, 0.5383, 0.8473], ["Lu", 0.3091, 0.6473, 0.6164], ["Lu", 0.427, 0.1576, 0.8101], ["N", 0.8255, 0.2061, 0.7771], ["O", 0.2547, 0.6686, 0.1298], ["N", 0.7944, 0.9567, 0.6467], ["Ta", 0.0776, 0.7555, 0.7075], ["O", 0.6977, 0.8612, 0.9177], ["Lu", 0.1088, 0.3421, 0.783], ["Ta", 0.7224, 0.992, 0.4753], ["O", 0.209, 0.957, 0.0118], ["O", 0.4661, 0.718, 0.2992], ["O", 0.7139, 0.6022, 0.7414], ["O", 0.2856, 0.2116, 0.6665], ["N", 0.0391, 0.6959, 0.2644], ["O", 0.1221, 0.9088, 0.7788], ["O", 0.8796, 0.6167, 0.5066], ["O", 0.0791, 0.3303, 0.5973], ["Lu", 0.4444, 0.3124, 0.2506], ["Lu", 0.3653, 0.8494, 0.3818], ["O", 0.5724, 0.1918, 0.3217], ["O", 0.5852, 0.2879, 0.1121], ["O", 0.402, 0.5137, 0.5273], ["O", 0.0643, 0.185, 0.3434], ["Ta", 0.9654, 0.9765, 0.6793], ["O", 0.9766, 0.9085, 0.0781], ["Lu", 0.8814, 0.2591, 0.6038], ["Ta", 0.3467, 0.1317, 0.545], ["N", 0.935, 0.4413, 0.696], ["Ta", 0.407, 0.4799, 0.8432], ["O", 0.6835, 0.3472, 0.6435], ["O", 0.6086, 0.1494, 0.853], ["O", 0.2698, 0.6971, 0.4244], ["O", 0.3988, 0.9721, 0.7526], ["Ta", 0.075, 0.0546, 0.4345], ["O", 0.6227, 0.6419, 0.472], ["N", 0.3772, 0.2562, 0.4448], ["Lu", 0.9624, 0.3438, 0.2754], ["N", 0.9286, 0.7253, 0.775], ["Ta", 0.1402, 0.5512, 0.0291], ["O", 0.145, 0.1705, 0.866], ["O", 0.7552, 0.4033, 0.9154], ["O", 0.8825, 0.3924, 0.4471], ["O", 0.2643, 0.447, 0.7319], ["O", 0.9898, 0.9504, 0.3335], ["Lu", 0.9497, 0.7703, 0.4027], ["Lu", 0.5892, 0.2476, 0.4972], ["Ta", 0.4861, 0.5581, 0.3665], ["Lu", 0.189, 0.5775, 0.3043], ["O", 0.2407, 0.0151, 0.4635], ["Lu", 0.8866, 0.8058, 0.9462], ["N", 0.7076, 0.0355, 0.0695], ["O", 0.4296, 0.0212, 0.976], ["O", 0.3468, 0.4707, 0.298], ["N", 0.5033, 0.1044, 0.6112], ["O", 0.7838, 0.8355, 0.4551], ["Ta", 0.0691, 0.0528, 0.9532], ["Lu", 0.1269, 0.811, 0.1414], ["O", 0.8056, 0.6936, 0.2733], ["Lu", 0.7773, 0.7444, 0.6276], ["N", 0.4623, 0.6028, 0.7464], ["N", 0.4967, 0.9623, 0.1917]]}, "run_times": ["r²SCAN and HSE06 on the channel's crystal in our DFT code (4 atoms): 11 s on 16 vCPUs (Intel Xeon).", "melt, quench and vibrations of the glass with PET-MAD, 6 runs (106 atoms): 2,332 to 2,651 s each on 4 vCPUs (AMD EPYC).", "r²SCAN relaxation of the glass in our DFT code, 6 runs (106 atoms): 667 to 1,831 s each on 16 vCPUs (AMD EPYC, Intel Xeon).", "levels of the glass in our DFT code, once with HSE06 and twice with dielectric-dependent PBE0, 6 runs (106 atoms): 679 to 991 s each on 16 vCPUs (Intel Xeon).", "melt and quench of the insulator on the channel with PET-MAD, 10 runs (282 atoms): 724 to 1,543 s each on 16 vCPUs (AMD EPYC, Intel Xeon).", "r²SCAN relaxation of the stack in our DFT code, 10 runs (372 atoms): 419 to 1,287 s each on 16 vCPUs (Intel Xeon)."]}